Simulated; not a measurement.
{"formula": "CaGeSeO6", "space_group": "P312", "property": "piezoelectric response", "method": {"name": "r²SCAN, from the Berry phases and stresses of strained cells, the Born charges and the vibrations at Γ, at 0 K", "program": "dft", "known_error": "In our tests of r²SCAN on three crystals like wurtzite, d₃₃ was 2 to 20% from the measured one, and a soft crystal's coefficients, or those whose electrons' and atoms' parts largely cancel, can be much further off."}, "notes": ["The coefficients are the independent ones of one domain, in Voigt's notation, with x along a and y in the plane of a and b. e is for a held strain, and d for a free crystal. Both change sign in the inverted crystal.", "The remaining notes are on the crystal's structure and ground state.", "The gap in r²SCAN is typically 20 to 30% too narrow, by our tests."], "structure": {"cell": {"a": 4.871, "c": 5.08}, "sites": [["Ca", "1a", 0, 0, 0], ["Ge", "1d", "1/3", "2/3", 0.5], ["Se", "1f", "2/3", "1/3", 0.5], ["O", "6l", 0.3824, 0.0131, 0.7028]], "relaxed_in": "r²SCAN", "starting_structure": "a calculated one from the Open Quantum Materials Database"}, "values": {"largest_longitudinal_e_C_per_m2": 0.15, "largest_longitudinal_d_pC_per_N": 0.7, "largest_shear_d_pC_per_N": 1.5, "size_of_hydrostatic_d_pC_per_N": 0.0, "largest_longitudinal_g_mV_m_per_N": 7.6, "largest_thickness_coupling_k2_percent": 0.1, "largest_shear_thickness_coupling_k2_percent": 0.2, "largest_clamped_film_e31f_C_per_m2": 0.22, "largest_harvesting_figure_GPa": 0.5, "e_C_per_m2": {"e14": -0.06, "e22": 0.15}, "d_pC_per_N": {"d14": -0.5, "d22": 0.7}, "elastic_constants_GPa": {"C11": 310, "C12": 123, "C13": 59.0, "C33": 153, "C44": 52.5, "C15": -21.0}}, "ground_state": {"method": "r²SCAN", "program": "dft", "energy_above_hull_meV_per_atom": 84, "magnetic_order": "none"}, "notes_on_the_results": {"notes": ["The longitudinal e is largest in size along the lattice's [1 −1 0], at +0.15 C/m². Of that, 0.00 comes from the electrons with the atoms held, and +0.15 from the atoms' shifts, to which the vibration at 344 cm⁻¹ (64% O and 36% Ge, by kinetic energy) gives +0.46.", "A plate's most nearly longitudinal thickness vibration has a coupling k² of up to 0.1%, with the plate's normal along the lattice's [1 −1 0]. Along it, the static permittivity with the cell held is 11.1, and the stiffness against stretching is 310 GPa. A shear thickness vibration's k² is up to 0.2%, with the normal along (x, y, z) = (0.99, 0.00, 0.13). Its motion is along (x, y, z) = (0.00, 1.00, 0.00), with an e of 0.15 C/m² in size and a stiffness at zero field of 98.0 GPa. The static permittivity along that normal is 11.0.", "In a film that its substrate holds in the plane, the transverse coefficient e₃₁,f, which is the charge on its faces for a stretch in the plane, is up to 0.22 C/m² in size, with the film's normal along the lattice's [1 −1 0]. With that normal, e₃₁,f is −0.22 C/m² for a stretch along (x, y, z) = (0.48, 0.84, 0.24), against −0.02 for one across that. Of the −0.22, −0.03 comes from the electrons with the atoms held, and −0.19 from the atoms' shifts, to which the vibration at 344 cm⁻¹ (64% O and 36% Ge, by kinetic energy) gives −0.68. The harvesting figure e₃₁,f²/ε is up to 0.50 GPa, with the normal along the lattice's [1 −1 0], where the film's relative permittivity is 11.1.", "In size, the largest longitudinal d is 0.7 pC/N, along the lattice's [1 −1 0]. The largest voltage coefficient g of a plate with electrodes on its faces, which is d over the free crystal's permittivity, both along its normal, is 7.6 mV m/N, along the lattice's [1 −1 0]. The largest shear coefficient of any cut is 1.5 pC/N in size, with the field along (x, y, z) = (0.99, 0.00, 0.17), and the shear in a plane that contains the field. The crystal isn't polar, so an equal pressure on all sides gives no polarisation."]}, "run_times": {"this_property": ["r²SCAN DFPT Γ-point phonons, permittivity and Born charges with their ground state (9 atoms, 5×5×5 k-mesh, further k-points of its own for the field's response): 27 s on 16 vCPUs (Intel Xeon).", "r²SCAN single point with Berry-phase polarisation, 5 runs (9 atoms, 5×5×5 k-mesh): 10 to 15 s each on 4 vCPUs (Intel Xeon), summing to 68 s.", "Together these used 12 vCPU-minutes."]}}